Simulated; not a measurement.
{"formula": "BaTe", "space_group": "Pm-3m", "property": "orbital make-up of the electronic states", "method": {"name": "r²SCAN+rVV10, with Löwdin's projections of the states", "program": "our DFT code", "known_error": "In our tests on 61 crystals, our DFT code and VASP agreed within 0.05 eV on a centre and 1 point on a share nine times in ten, but another choice of orbitals often changes a share by 10 to 60% of itself, and typically moves a centre by 0.1 eV, or by 0.3 for an early metal's d and 0.7 for a metal's p."}, "notes": ["Our DFT code projects the states on free atoms' orbitals, made orthogonal by Löwdin's method, and our own script averages over energy, so counts and shares are approximate.", "A shell's centre is the mean energy of the middle 80% of its filled states, over all its element's atoms, and its marks are the means around their 10% and 90% points. Its count includes its share of the bonds, so a formally empty shell has one too.", "Energies are from the valence-band top, and states are counted down to −17 eV. A shell may have gaps between its marks, so its centre is a mean and needn't be a level. Weight in a distant band can pull a mark far out, and the centre too.", "The shares of the highest filled and the lowest empty state are means over any states that are degenerate with them. Those within 0.3 eV can differ, since a flatter band nearby can outweigh that state.", "The rest of the states lies in shells that aren't named, such as most elements' outer s, or in no orbital, as between the atoms. Most metals' empty p shells aren't projected on, so their neighbours' counts and shares take in part of that weight.", "The empty d shell of Ba is projected on for the shares, and not for the counts.", "The d shell of Ba is wide enough to take in part of the neighbours' states, so its weight in the filled states can be too high.", "These states are calculated without spin–orbit coupling, which would split Ba 5p and Te 5p.", "The remaining notes are on the crystal's structure and ground state.", "A real form can lie above another if it is made at high pressure or temperature. DFT can also misrank two forms, as r²SCAN puts rutile above anatase, and hcp Co above bcc.", "Without spin–orbit coupling, a narrow gap in r²SCAN+rVV10 of a compound of Sb, Te, Hg or Tl can be too wide as well as too narrow."], "structure": {"cell": {"a": 4.211}, "sites": [["Ba", "1a", 0, 0, 0], ["Te", "1b", 0.5, 0.5, 0.5]], "relaxed_in": "r²SCAN+rVV10", "starting_structure": "a calculated one from the Materials Project"}, "values": {"filled_shells": {"Ba 5p": {"electrons_per_atom": 6.0, "centre_eV": -13.59, "lower_mark_eV": -13.9, "upper_mark_eV": -13.3}, "Te 5s": {"electrons_per_atom": 1.9, "centre_eV": -10.01, "lower_mark_eV": -10.5, "upper_mark_eV": -9.9}, "Te 5p": {"electrons_per_atom": 5.4, "centre_eV": -1.7, "lower_mark_eV": -2.8, "upper_mark_eV": -0.6}}, "shares_within_0.3_eV_of_the_valence_band_top_percent": {"Te 5p": 91, "Ba 5d": 7, "Te 5s": 1, "the rest": 2}, "shares_within_0.3_eV_of_the_conduction_band_bottom_percent": {"Ba 5d": 94, "Te 5p": 3, "the rest": 3}, "shares_of_the_highest_filled_state_percent": {"Te 5p": 98, "the rest": 2}, "shares_of_the_lowest_empty_state_percent": {"Ba 5d": 98, "the rest": 2}}, "ground_state": {"method": "r²SCAN+rVV10", "program": "our DFT code", "energy_above_hull_meV_per_atom": 140, "magnetic_order": "none"}, "notes_on_the_results": {"notes": ["The highest energy at which Ba 5p holds most of the states is −13.27 eV, and the next band begins 2.55 eV above that.", "The remaining notes are on the crystal's structure and ground state.", "The crystal lies 140 meV per atom above another structure of this formula, a measured one (COD 9008602) in space group Fm-3m."]}, "run_times": {"this_property": ["Our DFT code, r²SCAN+rVV10 single point with density of states, 2 runs (2 atoms, 6×6×6 k-mesh, 13×13×13 k-mesh for the density of states): 6 s each on 4 vCPUs (AMD EPYC).", "Of these, the runs added for the analysis of the shells (methods run: r²SCAN+rVV10) used 24 vCPU-seconds.", "Of these, the runs added for the analysis of the band edges (methods run: r²SCAN+rVV10) used 24 vCPU-seconds.", "A calculation may also rest on runs that weren't added for it."]}}